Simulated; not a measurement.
{"formula": "Na2MnP2O7", "space_group": "P-1", "property": "infrared spectrum", "method": {"name": "r²SCAN+U (U = 1.7 eV on Mn), from the harmonic vibrations at Γ and the Born charges, with those charges from Berry phases, and with the electronic permittivity in HSE06", "program": "dft", "known_error": "In our tests of r²SCAN on 200 measured infrared and Raman lines of 41 crystals, half of the frequencies were within 1.6% and nine in ten within 7%, soft ones worst, but no intensity was compared with a measurement; none of those tests was on a magnet."}, "notes": ["In our tests HSE06's electronic permittivity was 5% below the measured one in MnO, and 7 to 25% below PBEsol+U's in four oxides.", "By symmetry, the optical modes are 36Ag, seen in Raman spectra alone; and 33Au, seen in infrared spectra alone.", "Only a few kinds of bond are examined in naming a mode's motion, so it may also stretch others.", "The lines are at their harmonic, transverse frequencies. Stability away from Γ wasn't calculated. Intensities are areas, averaged over directions and for a mole of the formula as it's written. A relative one has the largest as 100, and is null where symmetry forbids the line. Only the main shares of the kinetic energy are given.", "The remaining notes are on the crystal's structure and ground state.", "In our tests on oxides of divalent Mn or Ni, the gap in r²SCAN with a U was mostly too narrow, by up to 1.8 eV.", "r²SCAN+U can choose the wrong magnetic order, or give one to a crystal that really has none."], "values": {"infrared_active_lines": 33, "strongest_line_cm-1": 1145, "its_intensity_km_per_mol": 1555, "total_intensity_km_per_mol": 7043, "highest_polar_longitudinal_frequency_cm-1": 1245, "lines": [{"frequency_cm-1": 56, "symmetry": "Ag", "relative_intensity": null, "raman_active": true, "kinetic_energy": "O 69%, Na 22%", "motion": "bends P₂O₇ groups"}, {"frequency_cm-1": 65, "symmetry": "Au", "relative_intensity": 3, "raman_active": false, "kinetic_energy": "Na 80%, O 17%"}, {"frequency_cm-1": 71, "symmetry": "Au", "relative_intensity": 1, "raman_active": false, "kinetic_energy": "O 64%, Na 28%", "motion": "bends P₂O₇ groups"}, {"frequency_cm-1": 75, "symmetry": "Ag", "relative_intensity": null, "raman_active": true, "kinetic_energy": "O 47%, Na 45%"}, {"frequency_cm-1": 88, "symmetry": "Ag", "relative_intensity": null, "raman_active": true, "kinetic_energy": "Na 47%, O 31%, P 17%"}, {"frequency_cm-1": 102, "symmetry": "Au", "relative_intensity": 2, "raman_active": false, "kinetic_energy": "O 56%, Na 40%"}, {"frequency_cm-1": 109, "symmetry": "Ag", "relative_intensity": null, "raman_active": true, "kinetic_energy": "Na 75%"}, {"frequency_cm-1": 111, "symmetry": "Ag", "relative_intensity": null, "raman_active": true, "kinetic_energy": "O 47%, Mn 34%"}, {"frequency_cm-1": 114, "symmetry": "Au", "relative_intensity": 5, "raman_active": false, "kinetic_energy": "Na 54%, O 30%"}, {"frequency_cm-1": 120, "symmetry": "Ag", "relative_intensity": null, "raman_active": true, "kinetic_energy": "O 59%, Mn 21%"}, {"frequency_cm-1": 134, "symmetry": "Au", "relative_intensity": 1, "raman_active": false, "kinetic_energy": "O 79%", "motion": "turns P₂O₇ groups"}, {"frequency_cm-1": 136, "symmetry": "Ag", "relative_intensity": null, "raman_active": true, "kinetic_energy": "O 38%, Na 24%, Mn 24%"}, {"frequency_cm-1": 139, "symmetry": "Au", "relative_intensity": 4, "raman_active": false, "kinetic_energy": "O 55%, Na 23%, Mn 15%"}, {"frequency_cm-1": 141, "symmetry": "Ag", "relative_intensity": null, "raman_active": true, "kinetic_energy": "Na 51%, O 28%"}, {"frequency_cm-1": 157, "symmetry": "Ag", "relative_intensity": null, "raman_active": true, "kinetic_energy": "O 54%, Mn 21%, Na 19%"}, {"frequency_cm-1": 162, "symmetry": "Au", "relative_intensity": 1, "raman_active": false, "kinetic_energy": "O 64%, Na 24%", "motion": "turns P₂O₇ groups"}, {"frequency_cm-1": 171, "symmetry": "Ag", "relative_intensity": null, "raman_active": true, "kinetic_energy": "O 61%, Na 15%"}, {"frequency_cm-1": 173, "symmetry": "Au", "relative_intensity": 3, "raman_active": false, "kinetic_energy": "Mn 42%, Na 30%, O 27%"}, {"frequency_cm-1": 181, "symmetry": "Ag", "relative_intensity": null, "raman_active": true, "kinetic_energy": "O 53%, Na 24%, P 16%"}, {"frequency_cm-1": 186, "symmetry": "Ag", "relative_intensity": null, "raman_active": true, "kinetic_energy": "O 45%, Mn 20%, Na 19%"}, {"frequency_cm-1": 194, "symmetry": "Au", "relative_intensity": 6, "raman_active": false, "kinetic_energy": "Na 39%, O 38%, Mn 16%"}, {"frequency_cm-1": 196, "symmetry": "Ag", "relative_intensity": null, "raman_active": true, "kinetic_energy": "O 40%, Mn 31%, Na 24%"}, {"frequency_cm-1": 201, "symmetry": "Au", "relative_intensity": 19, "raman_active": false, "kinetic_energy": "O 37%, Na 33%, Mn 23%"}, {"frequency_cm-1": 201, "symmetry": "Ag", "relative_intensity": null, "raman_active": true, "kinetic_energy": "Na 82%"}, {"frequency_cm-1": 212, "symmetry": "Au", "relative_intensity": 2, "raman_active": false, "kinetic_energy": "Na 49%, Mn 36%"}, {"frequency_cm-1": 226, "symmetry": "Ag", "relative_intensity": null, "raman_active": true, "kinetic_energy": "Na 50%, O 25%, Mn 22%"}, {"frequency_cm-1": 228, "symmetry": "Au", "relative_intensity": 5, "raman_active": false, "kinetic_energy": "Na 59%, Mn 22%, O 17%"}, {"frequency_cm-1": 238, "symmetry": "Au", "relative_intensity": 3, "raman_active": false, "kinetic_energy": "O 68%"}, {"frequency_cm-1": 240, "symmetry": "Ag", "relative_intensity": null, "raman_active": true, "kinetic_energy": "Na 60%, O 29%"}, {"frequency_cm-1": 245, "symmetry": "Au", "relative_intensity": 8, "raman_active": false, "kinetic_energy": "Na 65%, O 16%"}, {"frequency_cm-1": 259, "symmetry": "Ag", "relative_intensity": null, "raman_active": true, "kinetic_energy": "O 55%, Mn 27%"}, {"frequency_cm-1": 282, "symmetry": "Au", "relative_intensity": 10, "raman_active": false, "kinetic_energy": "O 62%, Mn 21%"}, {"frequency_cm-1": 286, "symmetry": "Ag", "relative_intensity": null, "raman_active": true, "kinetic_energy": "O 54%, Mn 28%", "motion": "stretches Mn–O"}, {"frequency_cm-1": 331, "symmetry": "Au", "relative_intensity": 4, "raman_active": false, "kinetic_energy": "O 82%", "motion": "bends P₂O₇ groups"}, {"frequency_cm-1": 332, "symmetry": "Ag", "relative_intensity": null, "raman_active": true, "kinetic_energy": "O 91%", "motion": "bends P₂O₇ groups"}, {"frequency_cm-1": 344, "symmetry": "Ag", "relative_intensity": null, "raman_active": true, "kinetic_energy": "O 93%", "motion": "bends P₂O₇ groups"}, {"frequency_cm-1": 352, "symmetry": "Ag", "relative_intensity": null, "raman_active": true, "kinetic_energy": "O 75%, P 19%", "motion": "bends P₂O₇ groups"}, {"frequency_cm-1": 356, "symmetry": "Au", "relative_intensity": 0, "raman_active": false, "kinetic_energy": "O 85%", "motion": "bends P₂O₇ groups"}, {"frequency_cm-1": 366, "symmetry": "Au", "relative_intensity": 0, "raman_active": false, "kinetic_energy": "O 89%", "motion": "bends P₂O₇ groups"}, {"frequency_cm-1": 414, "symmetry": "Ag", "relative_intensity": null, "raman_active": true, "kinetic_energy": "O 98%", "motion": "bends P₂O₇ groups"}, {"frequency_cm-1": 419, "symmetry": "Au", "relative_intensity": 0, "raman_active": false, "kinetic_energy": "O 97%", "motion": "bends P₂O₇ groups"}, {"frequency_cm-1": 455, "symmetry": "Ag", "relative_intensity": null, "raman_active": true, "kinetic_energy": "O 95%", "motion": "bends P₂O₇ groups"}, {"frequency_cm-1": 460, "symmetry": "Au", "relative_intensity": 0, "raman_active": false, "kinetic_energy": "O 91%", "motion": "bends P₂O₇ groups"}, {"frequency_cm-1": 500, "symmetry": "Au", "relative_intensity": 14, "raman_active": false, "kinetic_energy": "O 73%, P 27%", "motion": "bends P₂O₇ groups"}, {"frequency_cm-1": 513, "symmetry": "Ag", "relative_intensity": null, "raman_active": true, "kinetic_energy": "O 73%, P 26%", "motion": "bends P₂O₇ groups"}, {"frequency_cm-1": 527, "symmetry": "Au", "relative_intensity": 38, "raman_active": false, "kinetic_energy": "O 57%, P 41%", "motion": "bends P₂O₇ groups"}, {"frequency_cm-1": 538, "symmetry": "Ag", "relative_intensity": null, "raman_active": true, "kinetic_energy": "O 73%, P 26%", "motion": "bends P₂O₇ groups"}, {"frequency_cm-1": 538, "symmetry": "Au", "relative_intensity": 2, "raman_active": false, "kinetic_energy": "O 76%, P 23%", "motion": "bends P₂O₇ groups"}, {"frequency_cm-1": 552, "symmetry": "Au", "relative_intensity": 9, "raman_active": false, "kinetic_energy": "O 75%, P 24%", "motion": "bends P₂O₇ groups"}, {"frequency_cm-1": 558, "symmetry": "Ag", "relative_intensity": null, "raman_active": true, "kinetic_energy": "O 71%, P 28%", "motion": "bends P₂O₇ groups"}, {"frequency_cm-1": 570, "symmetry": "Au", "relative_intensity": 5, "raman_active": false, "kinetic_energy": "O 78%, P 21%", "motion": "bends P₂O₇ groups"}, {"frequency_cm-1": 571, "symmetry": "Ag", "relative_intensity": null, "raman_active": true, "kinetic_energy": "O 75%, P 24%", "motion": "bends P₂O₇ groups"}, {"frequency_cm-1": 582, "symmetry": "Ag", "relative_intensity": null, "raman_active": true, "kinetic_energy": "O 75%, P 23%", "motion": "bends P₂O₇ groups"}, {"frequency_cm-1": 692, "symmetry": "Au", "relative_intensity": 3, "raman_active": false, "kinetic_energy": "P 58%, O 41%", "motion": "stretches P–O symmetrically"}, {"frequency_cm-1": 702, "symmetry": "Ag", "relative_intensity": null, "raman_active": true, "kinetic_energy": "P 59%, O 41%", "motion": "stretches P–O symmetrically"}, {"frequency_cm-1": 923, "symmetry": "Au", "relative_intensity": 68, "raman_active": false, "kinetic_energy": "O 82%, P 18%", "motion": "stretches P–O"}, {"frequency_cm-1": 940, "symmetry": "Ag", "relative_intensity": null, "raman_active": true, "kinetic_energy": "O 82%, P 18%", "motion": "stretches P–O"}, {"frequency_cm-1": 1008, "symmetry": "Au", "relative_intensity": 27, "raman_active": false, "kinetic_energy": "O 86%", "motion": "stretches P–O"}, {"frequency_cm-1": 1022, "symmetry": "Ag", "relative_intensity": null, "raman_active": true, "kinetic_energy": "O 92%", "motion": "stretches P–O"}, {"frequency_cm-1": 1027, "symmetry": "Au", "relative_intensity": 22, "raman_active": false, "kinetic_energy": "O 84%, P 16%", "motion": "stretches P–O"}, {"frequency_cm-1": 1036, "symmetry": "Ag", "relative_intensity": null, "raman_active": true, "kinetic_energy": "O 82%, P 18%", "motion": "stretches P–O"}, {"frequency_cm-1": 1080, "symmetry": "Au", "relative_intensity": 23, "raman_active": false, "kinetic_energy": "O 64%, P 36%", "motion": "stretches P–O antisymmetrically"}, {"frequency_cm-1": 1087, "symmetry": "Ag", "relative_intensity": null, "raman_active": true, "kinetic_energy": "O 62%, P 38%", "motion": "stretches P–O antisymmetrically"}, {"frequency_cm-1": 1089, "symmetry": "Ag", "relative_intensity": null, "raman_active": true, "kinetic_energy": "O 57%, P 43%", "motion": "stretches P–O antisymmetrically"}, {"frequency_cm-1": 1095, "symmetry": "Au", "relative_intensity": 59, "raman_active": false, "kinetic_energy": "O 58%, P 42%", "motion": "stretches P–O antisymmetrically"}, {"frequency_cm-1": 1145, "symmetry": "Au", "relative_intensity": 100, "raman_active": false, "kinetic_energy": "O 57%, P 43%", "motion": "stretches P–O antisymmetrically"}, {"frequency_cm-1": 1151, "symmetry": "Ag", "relative_intensity": null, "raman_active": true, "kinetic_energy": "O 57%, P 43%", "motion": "stretches P–O antisymmetrically"}, {"frequency_cm-1": 1170, "symmetry": "Ag", "relative_intensity": null, "raman_active": true, "kinetic_energy": "O 55%, P 44%", "motion": "stretches P–O antisymmetrically"}, {"frequency_cm-1": 1199, "symmetry": "Au", "relative_intensity": 4, "raman_active": false, "kinetic_energy": "O 57%, P 42%", "motion": "stretches P–O antisymmetrically"}]}, "structure": {"cell": {"a": 5.319, "b": 6.569, "c": 9.407, "alpha": 109.88, "beta": 95.32, "gamma": 106.5}, "sites": [["Na", "2i", 0.1275, 0.2827, 0.0367], ["Na", "2i", 0.349, 0.645, 0.7316], ["Mn", "2i", 0.0865, 0.0975, 0.3611], ["P", "2i", 0.2552, 0.6627, 0.3899], ["P", "2i", 0.4288, 0.8267, 0.1318], ["O", "2i", 0.0616, 0.7998, 0.4187], ["O", "2i", 0.1005, 0.406, 0.3303], ["O", "2i", 0.2644, 0.9878, 0.164], ["O", "2i", 0.2718, 0.0458, 0.8261], ["O", "2i", 0.3254, 0.6412, 0.9713], ["O", "2i", 0.3773, 0.6822, 0.2434], ["O", "2i", 0.4852, 0.744, 0.524]], "relaxed_in": "r²SCAN+U (U = 1.7 eV on Mn)", "starting_structure": "a calculated one from the Materials Project"}, "ground_state": {"method": "r²SCAN+U", "program": "dft", "energy_above_hull_meV_per_atom": 3, "magnetic_order": "antiferromagnetic"}, "notes_on_the_results": {"notes": ["The Born charges, as means over directions and each element's atoms, are 1.12 for Na, 2.45 for Mn, 3.44 for P and −1.65 for O. A line's dipole needn't follow from the mean Born charges, since their principal values run from −3.46 to −0.92 for O."]}, "run_times": {"this_property": ["r²SCAN+U finite-difference Γ-point phonons with their ground state (48 atoms, 24 k-points, spin-polarised): 54 min on 16 vCPUs (AMD EPYC).", "r²SCAN+U single point with Berry-phase polarisation, 73 runs (48 atoms, 36 k-points, spin-polarised): 35 s to 2.5 min each on 16 vCPUs, summing to 74 min.", "HSE06 single point (48 atoms, 8 k-points, spin-polarised): 98 s on 16 vCPUs (AMD EPYC).", "HSE06 DFPT permittivity and Born charges with their ground state (48 atoms, 8 k-points, further k-points of its own for the field's response, spin-polarised): 17 min on 32 vCPUs (AMD EPYC).", "Together these used 44 vCPU-hours."]}}